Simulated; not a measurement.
{"formula": "La6Co2Ir", "space_group": "P-31m", "property": "magnetic moments under pressure", "method": {"name": "r²SCAN+rVV10, from cells of slightly less and more volume with the shape and atoms relaxed, at 0 K", "program": "dft", "known_error": "In our tests of r²SCAN on three strongly magnetic metals, the net moment's fall with pressure was within 12% of the measured one in two of them, but three times too small in YFe₂, and in 29 crystals whose d ln m/d ln V was 1 or more, another meta-GGA found no magnetic order in half, and typically differed by a factor of two in the rest."}, "notes": ["Its molecules, chains or layers are only weakly bound to one another, so the modulus, and any slope per GPa, is rough.", "The values leave out spin–orbit coupling.", "The remaining notes are on the crystal's structure and ground state.", "r²SCAN puts the magnetic metals Cr, Fe and Co too low in energy beside many of their compounds, so one that has been made can seem unstable, most of all where that element is among its competing phases."], "caution": "The crystal's structure or ground state is in some doubt; see the notes after the results.", "values": {"log_moment_slope_with_log_volume": null, "hydrostatic_bulk_modulus_GPa": 20.2}, "structure": {"cell": {"a": 7.095, "c": 6.557}, "sites": [["La", "6k", 0.3433, 0, 0.2244], ["Co", "2c", "1/3", "2/3", 0], ["Ir", "1a", 0, 0, 0]], "relaxed_in": "r²SCAN+rVV10", "starting_structure": "a calculated one from the Alexandria database"}, "ground_state": {"method": "r²SCAN+rVV10", "program": "dft", "energy_above_hull_meV_per_atom": 118, "magnetic_order": "ferromagnetic", "kind_of_order_is_decided_in_this_method": false}, "notes_on_the_results": {"notes": ["With 2% less and more volume (steps of 0.02 in ln V), and the shape and atoms relaxed, in the same magnetic order, the pressure changes by +0.45 and −0.36 GPa, which is a bulk modulus of 20.2 GPa. Each 1% of volume changes a by 0.17% and c by 0.67%.", "The moments are lost when stretched, so no slope is given. From the squeezed cell to the stretched one, the integral of the spin density's size is 0.087, 0.080 and 0.025 μB per atom.", "The remaining notes are on the crystal's structure and ground state.", "The magnetic order is undecided, since no order with opposed spins was tried. DFT often gives a metal weak moments that the real one lacks, so this one's may not be real."]}, "run_times": {"this_property": ["r²SCAN+rVV10 relaxation in a fixed cell, 6 runs (9 atoms, 392 k-points, spin-polarised): from 56 s (3 steps) to 91 s (2 steps) on 16 vCPUs, summing to 7.1 min."]}}